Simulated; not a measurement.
{"formula": "Ba5Al2S8", "space_group": "Cmce", "property": "refractive index and optical absorption", "method": {"name": "r²SCAN+rVV10 by independent particles, moved to HSE06's gap, without excitons, local fields, phonons or spin–orbit coupling", "program": "dft", "known_error": "In our tests on 54 crystals with direct gaps over 1.2 eV, it missed the refractive index measured below the gap by 3% on average, while Abbe numbers were about a quarter too high, and absorption near the edge was often only half the measured."}, "notes": ["The onsets share the error of HSE06's gap. In our tests on 150 semiconductors to which it gave 1 to 4 eV, HSE06 missed the measured gap by 0.3 eV on average, and was up to about 1 eV too narrow in ionic ones.", "Coordinates of k are in the reciprocal axes of the conventional cell.", "The remaining notes are on the crystal's structure and ground state.", "The gap in r²SCAN+rVV10 is typically 20 to 30% too narrow, by our tests."], "structure": {"cell": {"a": 22.409, "b": 12.087, "c": 11.847}, "sites": [["Ba", "8e", 0.25, 0.2439, 0.25], ["Ba", "16g", 0.0978, 0.1599, 0.5057], ["Ba", "16g", 0.1018, 0.007, 0.8428], ["Al", "8d", 0.2504, 0, 0], ["Al", "8f", 0, 0.1863, 0.2322], ["S", "8f", 0, 0.0305, 0.346], ["S", "8f", 0, 0.1455, 0.042], ["S", "16g", 0.0914, 0.2461, 0.7578], ["S", "16g", 0.1877, 0.0005, 0.648], ["S", "16g", 0.1891, 0.1474, 0.0042]], "relaxed_in": "r²SCAN+rVV10", "starting_structure": "a guess, made by putting other elements into another crystal's structure, and relaxing or resizing it with learned potentials"}, "values": {"refractive_index_at_long_wavelengths": 2.18, "electronic_permittivity": 4.76, "refractive_index_at_589_nm": 2.26, "refractive_index_at_589_nm_by_polarisation": {"along a": 2.27, "along b": 2.25, "along c": 2.27}, "birefringence_at_long_wavelengths": 0.016, "birefringence_at_589_nm": 0.018, "abbe_number": 21, "onset_of_direct_absorption_at_1_per_μm_eV": 4.02, "onset_above_band_gap_eV": 0.37, "onset_of_direct_absorption_at_10_per_μm_eV": 4.7, "direct_absorption_at_589_nm_per_μm": 0, "efficiency_of_an_ideal_solar_cell_0.5_μm_thick_by_direct_absorption_percent": 0.1}, "ground_state": {"method": "r²SCAN+rVV10", "program": "dft", "energy_above_hull_meV_per_atom": 0, "magnetic_order": "none"}, "notes_on_the_results": {"notes": ["Every transition is moved up by 0.62 eV, which makes the least direct gap 3.65 eV, as in HSE06. That is also its band gap.", "The transition across r²SCAN+rVV10's least direct gap, at the zone-boundary point k = (1, 0, 0), is forbidden or nearly so: its Kane energy 2|p|²/m is under 0.01 eV. The first transition at that point whose mean Kane energy is 1 eV or more lies 1.06 eV higher.", "Direct absorption that is under 1 per μm, but can still matter in a thick piece, begins at the least direct gap of 3.65 eV.", "Some polarisation reaches 1 per μm at 3.97 eV, and at 4.05 eV all of them do, a spread of 0.08 eV. By axis, it is first reached at 4.05 eV along a, 4.00 eV along b and 3.97 eV along c.", "Up to 11 eV, the mean ε₂, smoothed by 0.1 eV, has a peak of 8.2 at 7.3 eV."]}, "run_times": {"this_property": ["HSE06 single point with band energies (60 atoms, 4 k-points, bands at 3 k-points): 61 s on 32 vCPUs (Intel Xeon).", "r²SCAN+rVV10 single point with independent-particle optics (60 atoms, 16 k-points, 8-point k-mesh for the optics, 594 bands, k·p interpolation between the k-points): 7.5 min on 16 vCPUs (Intel Xeon).", "r²SCAN+rVV10 single point with independent-particle optics (60 atoms, 16 k-points, 1 k-point for the optics, 223 empty bands): 2.1 min on 16 vCPUs (Intel Xeon).", "Together these used 3.1 vCPU-hours."]}}